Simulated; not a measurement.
{"formula": "PrAu3Al7", "space_group": "R-3c", "property": "relaxed structure and formation energy", "method": {"name": "r²SCAN", "program": "our DFT code", "known_error": "On compounds of trivalent lanthanides with 4f in the core in our tests, it missed measured volumes by 1.5% and five formation enthalpies by 0.1 eV per atom on average. Its competing phases and elements may have used one too. Put on one zero, their energies agreed within 0.13 meV per atom in nine of ten, but about one magnetic run in fifty ended in another state."}, "notes": ["A learned potential took the relaxation's first steps, and DFT finished it. No distortion of lower symmetry was looked for, except any that an order of spins or orbitals brings, so the crystal may be unstable against one.", "The values with spin–orbit coupling rest on a further run, with no atom moved. All the others leave it out. The coupling's change in the states at the Fermi level is from a coarse mesh of k-points, which in our tests left it up to 0.06 per eV per atom off.", "The hull is built from a list of measured and predicted phases of these elements, in the same method. Most of those were relaxed by a learned potential and then loosely by DFT, which in a few left the potential's cell as it was.", "The states at the Fermi level are averaged over about 0.1 eV.", "A label such as Al1 counts that element's sites, in the structure's order.", "The formation energy is relative to double hcp Pr, fcc Au and fcc Al.", "Our list of phases has no other structure of this formula, so none was compared.", "Pr is calculated as trivalent, with its 4f electrons held in the core, so their moment and levels are left out. Its PAW file is pslibrary's, regenerated with an added f projector that was set by agreement with VASP.", "Holding 4f in the core leaves false steps in formation energy from one lanthanide to the next. The energy above the hull mostly cancels these steps. A frozen 4f shell overstates the lanthanides' contraction. In our r²SCAN tests against measured cells, insulators' volumes were typically 2% too large with Pr or Nd and 1 to 2% too small with Dy to Tm, against 0.5% too large with Y, La or Lu.", "Its values with spin–orbit coupling are our DFT code's without it, plus the changes that VASP finds in r²SCAN, since our DFT code can't add it with our PAW files that hold 4f electrons in the core."], "structure": {"cell": {"a": 8.126, "c": 21.129}, "sites": [["Pr", "6b", 0, 0, 0], ["Au", "18e", 0.3218, 0, 0.25], ["Al", "6a", 0, 0, 0.25], ["Al", "36f", 0.0098, 0.2038, 0.1371]], "relaxed_in": "r²SCAN", "before_relaxation": {"source": "a measured one from the Crystallography Open Database", "space_group": "R-3c", "cell": {"a": 8.092, "c": 21.066}, "sites": [["Pr", "6b", 0, 0, 0], ["Au", "18e", 0.3217, 0, 0.25], ["Al", "6a", 0, 0, 0.25], ["Al", "36f", 0.0108, 0.2066, 0.1369]]}}, "values": {"formation_energy_eV_per_atom": -0.562, "energy_above_hull_meV_per_atom": 19, "band_gap_eV": 0.0, "states_at_fermi_level_per_eV_per_atom": 0.18, "unenhanced_sommerfeld_coefficient_mJ_per_K2_per_mol_of_atoms": 0.42, "density_g_per_cm3": 7.59, "volume_Å3_per_atom": 18.31, "magnetic_order_without_4f_moments": "none", "formation_energy_with_spin_orbit_eV_per_atom": -0.565, "band_gap_with_spin_orbit_eV": 0.0, "states_at_fermi_level_with_spin_orbit_per_eV_per_atom": 0.18, "dimensions_of_bonding": 3, "is_polar": false, "nearest_neighbours_Å": {"Au–Al": 2.59, "Pr–Au": 3.27}, "neighbours": {"Pr": "6 Au at 3.27 Å and 12 Al (6 at 3.32 and 6 at 3.40 Å)", "Au": "7 Al at 2.59 to 2.67 Å and 2 Pr at 3.27 Å", "Al1": "3 Au at 2.62 Å and 6 Al at 2.88 Å", "Al2": "3 Au (1 at 2.59, 1 at 2.64 and 1 at 2.67 Å), 5 Al at 2.80 to 2.91 Å and 2 Pr at 3.32 and 3.40 Å"}, "lowest_mixture_of_other_formulas": [{"formula": "AuAl2", "space_group": "Fm-3m", "share_of_atoms": 0.545, "formation_energy_eV_per_atom": -0.483, "structure_is_from": "the Materials Project"}, {"formula": "PrAuAl3", "space_group": "I4mm", "share_of_atoms": 0.455, "formation_energy_eV_per_atom": -0.701, "structure_is_by_analogy": true}], "energy_above_that_mixture_meV_per_atom": 19}, "measured": ["Measured at an unlisted temperature: a = 8.092 Å and c = 21.066 Å (Latturner et al., Journal of Solid State Chemistry 170, 48, 2003; COD 1534415). The relaxed volume is 1.1% larger. In the measured cell, the relaxed fractional coordinates put every atom within 0.02 Å of its measured place.", "Measurements find no magnetic order, down to 3 K, by magnetic susceptibility, on a powder (Latturner et al., Journal of Solid State Chemistry, 2003). The calculation holds the 4f electrons of Pr in the core, and so leaves out their moments.", "Measured: volume 18.10 Å³/atom (diffraction)."], "notes_on_the_results": {"notes": ["The relaxed crystal is itself among the listed phases, one from the Materials Project, and the Materials Project or the COD lists a sample in its space group.", "No lower state came from starting with parallel spins."]}, "run_times": {"relaxation_and_ground_state": ["The learned potential PET-OMat, first guess at the structure, which DFT may not use (22 atoms): 7 s on 4 vCPUs (AMD EPYC).", "Our DFT code, r²SCAN single point, 2 runs (22 atoms): 16 s (108 k-points, light settings) and 22 s (3×3×3 k-mesh, spin-polarised) on 4 vCPUs (AMD EPYC).", "Our DFT code, r²SCAN single point, 3 runs (22 atoms): from 10 s (108 k-points, spin-polarised, light settings) to 14 s (6×6×6 k-mesh) on 16 vCPUs (AMD EPYC), summing to 36 s.", "Our DFT code, r²SCAN relaxation (22 atoms, 100 k-points, 5 steps): 15 s on 16 vCPUs (AMD EPYC).", "Our DFT code, r²SCAN single point with band energies (22 atoms, 5×5×5 k-mesh, bands at 65 k-points): 16 s on 16 vCPUs (AMD EPYC)."]}}